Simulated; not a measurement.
{"formula": "Mn3Si3O10", "space_group": "C2/c", "property": "band gap and magnetic moments under pressure", "method": {"name": "r²SCAN+U (U = 1.7 eV on Mn), from cells of slightly less and more volume with the shape and atoms relaxed, at 0 K", "program": "dft", "known_error": "In our tests of r²SCAN on nine mostly stiff crystals without moments, the gap's dE/d ln V was on average 1.0 eV from the measured one and its dE/dP 7 meV per GPa, though a soft crystal's error per GPa can be many times that, and those tests say nothing of a magnet's slopes."}, "notes": ["The remaining notes are on the crystal's structure and ground state.", "In our tests on oxides of divalent Mn or Ni, the gap in r²SCAN with a U was mostly too narrow, by up to 1.8 eV.", "r²SCAN+U can choose the wrong magnetic order, or give one to a crystal that really has none."], "caution": "Some of these results are doubtful; see the notes after them.", "structure": {"cell": {"a": 15.333, "b": 4.897, "c": 10.041, "beta": 93.13}, "sites": [["Mn", "4c", 0.25, 0.25, 0], ["Mn", "8f", 0.1543, 0.2196, 0.2697], ["Si", "4e", 0, 0.8058, 0.25], ["Si", "8f", 0.1424, 0.3026, 0.585], ["O", "8f", 0.0499, 0.3934, 0.6458], ["O", "8f", 0.0734, 0.0175, 0.8325], ["O", "8f", 0.1572, 0.0236, 0.1038], ["O", "8f", 0.159, 0.4104, 0.4358], ["O", "8f", 0.2161, 0.484, 0.6752]], "relaxed_in": "r²SCAN+U (U = 1.7 eV on Mn)", "starting_structure": "a calculated one from the Materials Project"}, "values": {"gap_slope_with_pressure_meV_per_GPa": 14.8, "gap_slope_with_log_volume_eV": -1.01, "least_direct_gap_slope_with_log_volume_eV": -0.97, "log_moment_slope_with_log_volume": 0.07, "hydrostatic_bulk_modulus_GPa": 67.7}, "ground_state": {"method": "r²SCAN+U", "program": "dft", "energy_above_hull_meV_per_atom": 71, "band_gap_eV": 1.73, "magnetic_order": "antiferromagnetic", "kind_of_order_is_decided_in_this_method": false}, "notes_on_the_results": {"notes": ["With 2% less and more volume (steps of 0.02 in ln V), and the shape and atoms relaxed, in the same magnetic order, the pressure changes by +1.42 and −1.28 GPa, which is a bulk modulus of 67.7 GPa. Each 1% of volume changes a by 0.50%, b by 0.28% and c by 0.19%, and the angles too.", "The r²SCAN+U gap changes by +22 meV when squeezed and by −19 meV when stretched, so dE/d ln V is −1.01 eV and dE/dP is 14.8 meV per GPa.", "The least direct gap changes by +21 meV when squeezed and by −18 meV when stretched, so its dE/d ln V is −0.97 eV and its dE/dP is 14.3 meV per GPa.", "The integral of the spin density's size, which is 0.83 μB per atom, changes by −0.14% when squeezed and by +0.13% when stretched, so d ln m/d ln V is 0.07.", "A slope of under 1 eV in the volume is within the method's error, so even its sign is unsure.", "The remaining notes are on the crystal's structure and ground state.", "The magnetic order is undecided, since the lowest states are too close to rank with confidence.", "The gap depends on the order: in r²SCAN+U and on the same k-points, another state, with a net moment of 5.0 μB per formula unit, has a gap that is 0.06 eV narrower."]}, "run_times": {"this_property": ["r²SCAN+U relaxation in a fixed cell, 7 runs (32 atoms, 108 k-points, spin-polarised): from 98 s (4 steps) to 6.5 min (6 steps) on 16 vCPUs, summing to 29 min.", "r²SCAN+U single point with band energies, 3 runs (32 atoms, 108 k-points, bands at 28 k-points, spin-polarised): 2.1 to 2.3 min each on 16 vCPUs (Intel Xeon), summing to 6.5 min.", "Together these used 9.4 vCPU-hours."]}}